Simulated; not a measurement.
{"formula": "PbCdI2Br2", "space_group": "C2/m", "property": "spin–orbit splittings at the band edges", "method": {"name": "r²SCAN with spin–orbit coupling", "program": "dft", "known_error": "In our tests on 11 semiconductors with no atom heavier than tellurium, r²SCAN's split-off energies were typically 5% under the measured ones (in Carrier and Wei, arXiv:cond-mat/0403409), while its gaps are usually too narrow, and its spin splittings have had only one test against measurement (Sakano et al., arXiv:1205.3005)."}, "notes": ["The bands, and so the gap, were made self-consistent with spin–orbit coupling, with no atom moved.", "The crystal has an inversion, which with time reversal keeps every level twofold, so no band's spins are split.", "Coordinates of k are in the reciprocal axes of the conventional cell.", "The remaining notes are on the crystal's structure and ground state.", "Without spin–orbit coupling, the gap in r²SCAN+rVV10 of a halide of Tl or Pb is typically about 10% too narrow.", "With spin–orbit coupling a gap in r²SCAN+rVV10 is usually too narrow, so it needn't be nearer the real one than the gap without."], "structure": {"cell": {"a": 15.12, "b": 4.286, "c": 7.551, "beta": 118.9}, "sites": [["Pb", "2a", 0, 0, 0], ["Cd", "2d", 0, 0.5, 0.5], ["I", "4i", 0.1345, 0, 0.774], ["Br", "4i", 0.3795, 0, 0.6933]], "relaxed_in": "r²SCAN+rVV10", "starting_structure": "a calculated one, made by putting other elements into a structure from the Materials Project or the Crystallography Open Database and relaxing it with the learned potential PET-OMat"}, "values": {"r²SCAN_gap_without_the_coupling_eV": 2.91, "r²SCAN_gap_with_the_coupling_eV": 2.57, "valence_top_at": "near k = (0, 0.06, 0.5)", "conduction_bottom_at": "zone-boundary point k = (1, 0, 0)", "valence_spin_splitting_meV": 0, "valence_spin_splitting_coefficient_α_eV_Å": 0, "conduction_spin_splitting_meV": 0, "conduction_spin_splitting_coefficient_α_eV_Å": 0}, "ground_state": {"method": "r²SCAN+rVV10", "program": "dft", "energy_above_hull_meV_per_atom": 30, "magnetic_order": "none"}, "notes_on_the_results": {"notes": ["Without the coupling, neither edge is a threefold level that lies clear of the other bands, so no split-off energy is given."]}, "run_times": {"this_property": ["r²SCAN single point, 2 runs (6 atoms): 7 s (48 k-points) and 16 s (200 k-points) on 4 vCPUs (Intel Xeon).", "r²SCAN single point with band energies, 3 runs (6 atoms, 48 k-points): from 7 s (bands at 45 k-points) to 17 s (bands at 92 k-points) on 4 vCPUs, summing to 33 s.", "r²SCAN+SOC single point with band energies (6 atoms, 48 k-points, with a search for the band edges over many further k-points): 13 s on 16 vCPUs (Intel Xeon).", "Together these used 7.2 vCPU-minutes."]}}